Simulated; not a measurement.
{"formula": "Sc6Te2S", "space_group": "C2/m", "property": "optical response and colour of a metal", "method": {"name": "r²SCAN", "program": "dft", "known_error": "In our tests on 21 metals, its reflectance near 633 nm missed the measured one by 4 percentage points in the median, but by 19 to 28 in copper, TiN and AuAl₂, and in an earlier test by 38 in VN."}, "notes": ["The spectrum is that of independent particles, without local fields or spin–orbit coupling. The free electrons' damping isn't calculated, but taken as 0.1 eV. The transitions between bands are smeared by 0.1 eV, and their lifetimes, which would smooth peaks and dips, are left out.", "A reflectance is a flat surface's at normal incidence, and the colour is that of its mirror reflection in daylight. They and ε are means over polarisations. The film is free-standing and has that mean ε, and the sunlight is AM1.5G. The sphere is far smaller than the wavelength, and a value for a range is a mean over photon energy.", "The lowest plasmon is taken as the first energy at which ε₁ rises through zero with an ε₂ under 2, or under 5 if that zero is sharp. The strongest peak of energy loss can lie far higher. Over 8 eV ε₁ often grazes zero, so the plasmon can be many eV wide, and another zero could have counted. Its energy hasn't been tested against measurement."], "values": {"unscreened_plasma_energy_of_free_electrons_eV": 2.27, "least_unscreened_plasma_energy_over_polarisations_eV": 1.44, "polarisation_of_plasmon_and_onset": "in the direction in which the crystal conducts best", "lowest_plasmon_eV": 16.45, "interband_onset_eV": null, "reflectance_percent": {"450 nm": 38, "550 nm": 46, "633 nm": 48, "650 nm": 49}, "permittivity_at_633_nm": {"ε1": 0.45, "ε2": 14}, "interband_ε2": {"0.5 eV": 50, "0.75 eV": 35, "1 eV": 25, "1.25 eV": 21, "1.5 eV": 18, "2 eV": 14, "3 eV": 8.2, "5 eV": 7.4}, "colour_CIELAB": {"L*": 74, "a*": -1, "b*": 8, "C*": 8}, "sunlight_absorbed_by_an_opaque_piece_percent": 50, "daylight_through_a_10_nm_film_percent": 34, "width_of_hyperbolic_range_eV": 0.0, "absorption_of_a_small_sphere_in_water_um2_per_um3": {"400 to 700 nm": 21, "700 to 1350 nm": 7.0}, "mean_interband_ε2_from_800_to_2500_nm": 28}, "structure": {"cell": {"a": 11.464, "b": 3.805, "c": 9.116, "beta": 92.36}, "sites": [["Sc", "4i", 0.0506, 0, 0.2759], ["Sc", "4i", 0.3637, 0, 0.0516], ["Sc", "4i", 0.3646, 0, 0.4578], ["Te", "4i", 0.2486, 0, 0.7501], ["S", "2a", 0, 0, 0]], "relaxed_in": "r²SCAN", "starting_structure": "a guess, made by putting other elements into another crystal's structure, and relaxing or resizing it with learned potentials"}, "ground_state": {"method": "r²SCAN", "program": "dft", "energy_above_hull_meV_per_atom": 2, "magnetic_order": "none"}, "notes_on_the_results": {"notes": ["The free electrons' plasma energy is 2.27 eV (3.0 along b, 2.2 at 15° from a and 1.4 at 18° from c). The plasmon is given for light polarised in the direction in which the crystal conducts best. That polarisation's ε₁ first rises through zero at 0.77 eV, but with an ε₂ of 32 that is too damped to count as a plasmon. The lowest zero that is sharp, or has little loss, is the plasmon at 16.45 eV.", "For light polarised in the direction in which the crystal conducts best, the ε₂ of the transitions between bands is already over 1 at 0.3 eV, the lowest energy that is looked at, so no onset is given. A clear window, in which it stays under 1 just above the plasmon, is looked for only where the plasmon lies under 5 eV.", "At 633 nm, by axis, ε is −2.6 + 15i along b, −0.38 + 13i at 32° from a and 4.4 + 14i at 35° from c. Depending on the polarisation, the reflectance runs from 44 to 53%, a contrast of 9 points.", "The absorption of a small sphere of it in water has no strong, clear peak between 0.5 and 5 eV, but rises to 59 μm² per μm³ by 5 eV. The sphere's plasmon needs ε₁ near −3.5 and a small ε₂.", "From 0.3 eV, the lowest energy that is looked at, to 3.19 eV, ε₁ is negative for one polarisation and positive for another, and that is the widest of several such stretches. But to count as hyperbolic it has to be larger in size than ε₂ in both, and no such range is 0.05 eV wide. Within that stretch it comes nearest at 0.30 eV, where ε is −44 + 58i along b and 37 + 80i at 28° from c."]}, "run_times": {"this_property": ["r²SCAN single point with independent-particle optics (9 atoms, 324 k-points, 87 empty bands): 30 min on 4 vCPUs (AMD EPYC)."]}}